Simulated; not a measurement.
{"formula": "HfZr12Bi3", "space_group": "Pmmm", "property": "relaxed structure and formation energy", "method": {"name": "r²SCAN", "program": "dft", "known_error": "On alloys and other crystals with few anions or none in our tests, it missed measured formation enthalpies by 0.05 eV per atom and volumes by 1.5% on average. Its competing phases and elements may have used any of our builds. Put on one zero, their energies agreed within 0.13 meV per atom in nine of ten, but about one magnetic run in fifty ended in another state."}, "notes": ["A learned potential took the relaxation's first steps, and DFT finished it. No distortion of lower symmetry was looked for, except any that an order of spins or orbitals brings, so the crystal may be unstable against one.", "The values with spin–orbit coupling rest on a further run, with no atom moved. All the others leave it out. In our tests on four compounds of Pb, formation energies lay 0.12 eV per atom below measured enthalpies on average without the coupling, and 0.03 below with it.", "The hull is built from a list of measured and predicted phases of these elements, in the same method. Most of those were relaxed by a learned potential and then loosely by DFT, which in a few left the potential's cell as it was.", "In our tests the cohesive energies of 22 transition metals missed by 0.4 eV per atom on average, and a compound carries its elements' errors in proportion.", "Without spin–orbit coupling, which lowers free atoms of Tl, Pb, Bi and Po, the cohesive energy is too high.", "The states at the Fermi level are averaged over about 0.1 eV.", "A label such as Zr1 counts that element's sites, in the structure's order.", "The formation energy is relative to hcp Hf, ω-Zr (lower in r²SCAN than its usual form) and rhombohedral Bi.", "Our list of phases has no other structure of this formula, so none was compared."], "values": {"formation_energy_eV_per_atom": -0.208, "energy_above_hull_meV_per_atom": 41, "cohesive_energy_eV_per_atom": 5.3, "band_gap_eV": 0.0, "states_at_fermi_level_per_eV_per_atom": 1.21, "unenhanced_sommerfeld_coefficient_mJ_per_K2_per_mol_of_atoms": 2.86, "density_g_per_cm3": 8.54, "volume_Å3_per_atom": 23.08, "magnetic_order": "none", "formation_energy_with_spin_orbit_eV_per_atom": -0.185, "band_gap_with_spin_orbit_eV": 0.0, "states_at_fermi_level_with_spin_orbit_per_eV_per_atom": 1.21, "dimensions_of_bonding": 3, "is_polar": false, "nearest_neighbours_Å": {"Zr–Zr": 2.76, "Hf–Zr": 3.15, "Zr–Bi": 3.16}, "neighbours": {"Hf": "12 Zr (4 at 3.15, 4 at 3.17 and 4 at 3.18 Å) [icosahedron]", "Zr1 and Zr3": "10 Zr (2 at 2.76 to 2.92 and 8 at 3.45 to 3.51 Å), 2 Hf at 3.17 to 3.18 Å and 2 Bi at 3.19 to 3.22 Å", "Zr2 and Zr4": "10 Zr (2 at 2.77 to 2.88 and 8 at 3.48 to 3.52 Å) and 4 Bi at 3.16 to 3.20 Å", "Zr5": "10 Zr (2 at 2.81 to 2.90 and 8 at 3.45 to 3.52 Å), 1 Hf at 3.15 Å and 3 Bi (2 at 3.19 and 1 at 3.21 Å)", "Bi1 and Bi2": "12 Zr at 3.16 to 3.22 Å [icosahedron]"}, "lowest_mixture_of_other_formulas": [{"formula": "Zr3Bi", "space_group": "I-4", "share_of_atoms": 0.75, "formation_energy_eV_per_atom": -0.324, "structure_is_from": "the Materials Project"}, {"formula": "HfZr2", "space_group": "P6/mmm", "share_of_atoms": 0.188, "formation_energy_eV_per_atom": -0.03, "structure_is_from": "OQMD"}, {"formula": "Zr", "share_of_atoms": 0.062}], "energy_above_that_mixture_meV_per_atom": 41}, "structure": {"cell": {"a": 5.676, "b": 5.709, "c": 11.397}, "sites": [["Hf", "1a", 0, 0, 0], ["Zr", "2k", 0.2428, 0.5, 0], ["Zr", "2l", 0.25, 0.5, 0.5], ["Zr", "2s", 0.5, 0, 0.1261], ["Zr", "2s", 0.5, 0, 0.3784], ["Zr", "4u", 0, 0.2459, 0.2471], ["Bi", "1c", 0, 0, 0.5], ["Bi", "2t", 0.5, 0.5, 0.2517]], "relaxed_in": "r²SCAN", "before_relaxation": {"source": "a guess, made by putting other elements into another crystal's structure, and relaxing or resizing it with learned potentials", "space_group": "Pmmm", "cell": {"a": 5.701, "b": 5.711, "c": 11.406}, "sites": [["Hf", "1a", 0, 0, 0], ["Zr", "2k", 0.2394, 0.5, 0], ["Zr", "2l", 0.2509, 0.5, 0.5], ["Zr", "2s", 0.5, 0, 0.124], ["Zr", "2s", 0.5, 0, 0.3774], ["Zr", "4u", 0, 0.247, 0.2479], ["Bi", "1c", 0, 0, 0.5], ["Bi", "2t", 0.5, 0.5, 0.2509]]}}, "notes_on_the_results": {"notes": ["The relaxed crystal is itself among the listed phases, one built by analogy with a form of HfZr₁₂Pb₃.", "No lower state came from starting with parallel or opposed spins."]}, "run_times": {"relaxation_and_ground_state": ["The learned potential PET-MAD, first guess at the structure, which DFT may not use (16 atoms): 16 s on 4 vCPUs (AMD EPYC).", "r²SCAN single point, 3 runs (16 atoms): from 31 s (100 k-points, light settings) to 76 s (24 k-points, spin-polarised) on 4 vCPUs (Intel Xeon), summing to 2.4 min.", "r²SCAN single point, 18 runs: from 11 s (16 atoms, 100 k-points, spin-polarised, light settings) to 70 s (32 atoms, 48 k-points, spin-polarised, light settings) on 16 vCPUs, summing to 7.3 min.", "r²SCAN relaxation (16 atoms, 100 k-points, 5 steps): 16 s on 16 vCPUs (AMD EPYC).", "r²SCAN single point with band energies (16 atoms, 144 k-points, bands at 107 k-points): 16 s on 16 vCPUs (AMD EPYC).", "r²SCAN single point with density of states (16 atoms, 75 k-points, 600-point k-mesh for the density of states): 22 s on 16 vCPUs (Intel Xeon).", "r²SCAN+SOC single point with density of states (16 atoms, 75 k-points, 600-point k-mesh for the density of states): 2.4 min on 16 vCPUs (Intel Xeon).", "Together these used 3.0 vCPU-hours."]}}